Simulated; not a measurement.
{"property": "binding energies and charge levels of a defect pair", "host": "zinc-blende InP", "formula": "InP", "space_group": "F-43m", "defect": "C on a site of P next to Se on a site of P", "symbol": "C_P–Se_P", "method": "The defects' values and the gaps are calculated by DFT, and not measured. The main ones are the hybrid HSE06's, with r²SCAN's beside them where those were obtained. The program is the DFT code, a plane-wave PAW code, at 420 eV, with one mean-value k-point in each supercell. In every functional the cell is held at r²SCAN's lattice, and the host's sites and the distances between them are r²SCAN's. At each charge r²SCAN relaxed many starts in the small cell (sites, bonds made or broken, spins and random moves), and the best of those in the main cell. HSE06 then relaxed the best few at the charges that might be stable, with further starts where a carrier might settle on one atom. In the main cell the lowest states' energies add r²SCAN's change from that k-point to a 2×2×2 mesh. Charged cells have Kumagai and Oba's correction (Phys. Rev. B 89, 195205), by our own code, with the static permittivity. Band edges are the perfect crystal's in the same functional, a hybrid's from a coarse mesh plus r²SCAN's change to a fine one, and they aren't shifted to the measured gap. As a check of the size, r²SCAN's lowest structures were relaxed again in the large cell. There is no spin–orbit coupling, dispersion term or vibrational energy. Each run's spin is collinear and fixed. Open shells with no net spin were tried only on dangling bonds in a covalent crystal, or where some moments had turned over by themselves. Holes on separate anions were mostly tried only with parallel spins, so their net spin is undecided.", "known_error": "Against 60 measured levels of pairs, most of them in Si and none a deep one in an oxide, this method's HSE06 missed by 0.09 eV on average and by at most 0.42, so close levels or spins may be in the wrong order, and 14 of the 60 came out metastable or at or beyond a band's edge. Against 18 measured binding energies HSE06 missed by 0.21 eV on average and by at most 0.74, nearly always binding too strongly. Other functionals' values weren't checked against measurements. Levels in wide-gap oxides and nitrides are probably less sure, since they move with the share of exact exchange. The large cell moved about 95% of r²SCAN's levels and bindings by 0.09 eV or less, though it tends to move a layered host's further. Searching 61 defects again, with three times the random moves, found a lower state in HSE06 for 5 of them, by 0.2 to 0.5 eV, and at 7 of 183 stable charges.", "definitions": "The two parts are nearest neighbours of their kinds of site, and an interstitial lies beside its partner or on an atom beside it. A binding energy is the separate parts' energy less the pair's, so it's positive where they attract. At a fixed charge the parts share it in the cheapest way that their counted states allow, which may leave a hole (h⁺) or an electron (e⁻) to the crystal. At a given Fermi level each has its own stable charge, and electrons come and go at that level. A neutral defect is the lowest of its neutral state and its charged ones with their carriers given to the crystal, at the band's edge or self-trapped. Each charge has the lowest sites, shape and spin that were found for it, so a level may join states on unlike sites. Levels are thermodynamic. Stable charges, structures and unlabelled values are HSE06's. A level at or just beyond an edge is of a localised state, and may lie inside the real gap, above all where HSE06's is too narrow. Another functional's values are for the same charges, from its own valence band, and may lie outside its own gap. They're left out where no such state was obtained in it, or its lowest isn't counted. A state isn't counted if a carrier has over 30% of its weight spread on the far half of the atoms, so shallow, hydrogen-like levels are missing, and such a donor or acceptor shows as charged across the gap. Nor is one in which the host breaks down at an extreme charge, by joining its anions with more holes than the parts bring or by further atoms leaving their sites, though most that have a milder charge's shape do count, as do most pairs with v_O at +2. Such states weren't searched in full. A state's energy is its cell's less the perfect cell's, with its electrons exchanged at the valence band's top and no reservoir for its atoms. Its nearest atoms are in Å from its middle. An atom's moment is the spin in its share of the cell, which can be a neighbour's dangling bond's. A small v is a vacancy.", "notes_with_values_in_HSE06_unless_they_name_another_method": [], "band_gap_eV": {"HSE06": 1.35, "r2SCAN": 1.03}, "binding_energies": {"at_fixed_charge": [{"reaction": "C_P(-1) + Se_P(+1) → C_P–Se_P(0)", "binding_eV": {"HSE06": 0.33, "r2SCAN": 0.32, "r2SCAN_in_the_large_cell": 0.31}}], "by_fermi_level_in_HSE06": [{"fermi_level": "the valence band's top", "reaction": "C_P(-1) + Se_P(+1) → C_P–Se_P(0)", "binding_eV": {"HSE06": 0.33}}, {"fermi_level": "mid-gap", "reaction": "C_P(-1) + Se_P(+1) → C_P–Se_P(0)", "binding_eV": {"HSE06": 0.33}}, {"fermi_level": "the conduction band's bottom", "reaction": "C_P(-1) + Se_P(+1) → C_P–Se_P(0)", "binding_eV": {"HSE06": 0.33}}], "between_neutral_defects_in_HSE06": {"binding_eV": {"HSE06": 1.68}, "with_their_carriers_in_the_crystal": ["C_P(-1)", "Se_P(+1)"]}, "further_apart_in_r2SCAN": {"charge": 0, "about": "Some pairings beyond nearest neighbours, on the nearest pair's kinds of site, each relaxed once at its spin, with no search. A negative energy means that it's bound more strongly.", "pairings": [{"sites_apart_Å": 5.91, "energy_above_the_nearest_pair_eV": {"r2SCAN": 0.09}}]}}, "stable_charges_in_HSE06": [0], "charge_transition_levels": [], "parts_alone": {"C_P": {"stable_charges_in_HSE06": [-1], "charge_transition_levels": []}, "Se_P": {"stable_charges_in_HSE06": [1], "charge_transition_levels": []}}, "states": [{"method": "HSE06, with r²SCAN's change to the finer mesh in its energy", "charge": 0, "stable_for_fermi_levels_eV": [0.0, 1.35], "net_spin_μB": 0, "structure": "One C lies on a 4-fold site of P, with 4 In at 2.19 to 2.23 Å. One Se lies on a 4-fold site of P, with 4 In at 2.71 to 2.82 Å. Those two atoms are 4.16 Å apart.", "energy_eV": {"HSE06": -4206.842}, "of_which_Kumagai_Oba_correction_eV": 0, "nearest_atoms": ["C -0.01 1.47 -1.47", "Se 0.01 -1.47 1.47", "In 1.38 0.27 -0.27", "In -1.28 2.75 -0.17", "In -1.28 0.17 -2.75", "In 1.28 2.76 -2.76", "In -1.58 0.06 3.05", "In -1.58 -3.05 -0.06", "In 1.55 -3.06 3.06"]}], "search": {"charges_tried": [-2, -1, 0, 1, 2], "r2SCAN_relaxations_in_the_small_cell": 258, "r2SCAN_relaxations_in_the_main_cell": 12, "HSE06_relaxations": 1}, "host_crystal": {"lattice": "relaxed in r²SCAN", "primitive_cell_Å": ["2.9536 -2.9536 0.0000", "-2.9536 0.0000 -2.9536", "2.9536 2.9536 0.0000"], "atoms_Å": ["In 0.0000 0.0000 0.0000", "P 1.4768 -1.4768 -1.4768"], "static_permittivity_in_r2SCAN_xx_yy_zz": [12.7, 12.7, 12.7], "supercells": {"small": {"atoms": 64, "nearest_image_Å": 11.8}, "main": {"atoms": 216, "nearest_image_Å": 17.7, "matrix": [[-3, -6, -3], [-3, 0, 3], [-3, 0, -3]], "k_point": [0.23, -0.23, -0.25]}, "large": {"atoms": 512, "nearest_image_Å": 23.6}}}, "run_times": ["search of many r²SCAN relaxations, four at a time, in the small cell, 9 runs (64 atoms): 763 to 1,847 s each on 16 vCPUs (AMD EPYC).", "r²SCAN relaxation, in the main cell, 14 runs: 4 to 12 s each on one H100.", "HSE06 band edges, in the primitive cell (2 atoms): 10 s on 32 vCPUs (AMD EPYC).", "r²SCAN band edges, in the primitive cell, 2 runs (2 atoms): 5 to 24 s each on 32 vCPUs (AMD EPYC).", "HSE06 relaxation, in the main cell, 2 runs: 12 to 16 s each on one H100.", "r²SCAN single point, in the main cell on 2×2×2 k-points, 5 runs: 9 s each on one H100.", "r²SCAN single point, in the main cell: 5 s on one H100.", "r²SCAN relaxation, in the large cell, 2 runs: 12 to 18 s each on one H100."]}